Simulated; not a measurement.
{"formula": "SrAg2SnSe4", "space_group": "I222", "property": "dielectric response", "method": {"name": "r²SCAN perturbation theory for the field, and r²SCAN+rVV10 finite displacements for the vibrations, at 0 K", "program": "dft", "known_error": "In our tests against measurements, in r²SCAN, electronic permittivities over 5, in transition metals' compounds, were typically 16% too high (12 crystals), and static ones under 20 in those compounds were 13% off (10, mostly measured at room temperature)."}, "notes": ["The indices and the reflectance, at normal incidence, hold well below the gap and above the vibrations, and the polarisability is by Clausius and Mossotti's relation. A single permittivity is a mean over directions, and the single index and the reflectance follow from the mean electronic permittivity. The principal indices are listed lowest first, and the birefringence is their spread.", "Tensors have x along a and y in the plane of a and b, and a Born tensor is that of the atom at its site's listed position, with a row for each direction of the field.", "The listed frequencies are harmonic, at Γ and transverse, with each degenerate set given once. Stability away from Γ wasn't calculated.", "The static permittivity is for a cell that keeps its shape, so it leaves out any part from a piezoelectric strain.", "The values leave out spin–orbit coupling.", "The remaining notes are on the crystal's structure and ground state.", "r²SCAN+rVV10 puts Cu's and Ag's filled d levels too high, so such a compound's gap is typically 0.6 to 1.1 eV too narrow, and can close."], "caution": "Some of these results are doubtful; see the notes after them.", "structure": {"cell": {"a": 7.175, "b": 7.374, "c": 8.004}, "sites": [["Ag", "4i", 0, 0, 0.316], ["Sr", "2b", 0.5, 0, 0], ["Sn", "2d", 0, 0.5, 0], ["Se", "8k", 0.2046, 0.2999, 0.1806]], "relaxed_in": "r²SCAN+rVV10", "starting_structure": "a calculated one, made by putting other elements into a structure from the Materials Project or the Crystallography Open Database and relaxing it with the learned potential PET-OMat"}, "values": {"static_permittivity": 14.5, "electronic_permittivity": 7.63, "ionic_permittivity": 6.89, "refractive_index": 2.76, "principal_refractive_indices": [2.532, 2.807, 2.93], "birefringence": 0.398, "reflectance_below_the_gap": 0.219, "electronic_polarisability_Å3_per_formula_unit": 34.8, "static_permittivity_tensor": [[15.1, 0, 0], [0, 16.6, 0], [0, 0, 11.8]], "electronic_permittivity_tensor": [[8.59, 0, 0], [0, 7.88, 0], [0, 0, 6.41]], "born_charges_e": [{"site": "Ag", "mean": 1.13, "tensor": [[1.45, 0.04, 0], [0.19, 1.38, 0], [0, 0, 0.57]]}, {"site": "Sr", "mean": 2.76, "tensor": [[2.45, 0, 0], [0, 2.86, 0], [0, 0, 2.98]]}, {"site": "Sn", "mean": 2.96, "tensor": [[3.21, 0, 0], [0, 2.56, 0], [0, 0, 3.11]]}, {"site": "Se", "mean": -2.0, "tensor": [[-2.14, 0.58, -0.04], [0.31, -2.05, 0.18], [0.1, 0.18, -1.81]]}], "infrared_active_frequencies_cm-1": [38, 39, 42, 54, 64, 78, 88, 96, 99, 103, 121, 149, 188, 191, 238, 240, 240], "permittivity_that_each_adds": [0.13, 0.33, 0.01, 0.65, 1.06, 0.89, 0.67, 0.19, 0.48, 0.33, 1.08, 0.04, 0.32, 0.2, 0.15, 0.16, 0.22], "other_optical_frequencies_cm-1": [73, 94, 132, 193], "highest_polar_longitudinal_frequency_cm-1": 251}, "ground_state": {"method": "r²SCAN+rVV10", "program": "dft", "energy_above_hull_meV_per_atom": 10, "magnetic_order": "none"}, "notes_on_the_results": {"notes": ["The least direct gap is only 0.49 eV in r²SCAN+rVV10, whose gaps are usually too narrow, so the electronic permittivity and the figures that grow with it may be too large. In our tests r²SCAN's ε∞ was 7% above measurement in GaAs, but 29% in Cu₂O, whose band edge has d states.", "Of the 6.89 that the ions add to the mean permittivity, 1.08 comes from the vibration at 121 cm⁻¹ (kinetic energy 57% Se, 31% Sr and 12% Sn), 1.06 from that at 64 cm⁻¹ (46% Sr, 27% Sn and 24% Se) and 0.89 from that at 78 cm⁻¹ (69% Ag and 26% Se). The lowest vibration that adds 0.1 or more is at 38 cm⁻¹ (43% Ag, 35% Se and 15% Sr), and adds 0.13. The polar vibrations' mean frequency, weighted by what each adds and taken over inverse squares, is 75 cm⁻¹.", "The lowest optical vibration's kinetic energy is 43% Ag, 35% Se and 15% Sr, and the highest one's 61% Se and 38% Sn.", "With so narrow a gap the electronic permittivity can be far off."]}, "run_times": {"this_property": ["r²SCAN+rVV10 finite-difference Γ-point phonons with their ground state (8 atoms, 192 k-points): 1.7 min on 16 vCPUs (AMD EPYC).", "r²SCAN DFPT permittivity and Born charges with their ground state (8 atoms, 192 k-points, further k-points of its own for the field's response): 67 s on 16 vCPUs (AMD EPYC).", "Together these used 45 vCPU-minutes."]}}